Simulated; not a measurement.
{"formula": "EuIrGe3", "space_group": "I4mm", "property": "relaxed structure and ground state", "method": {"name": "LAK", "program": "VASP 6.6.1", "in_general": "The crystal is relaxed with density functional theory in VASP, a plane-wave PAW code, using LAK, a meta-GGA functional, with spin. DFT starts from a learned potential's guess (PET-MAD or PET-OMat) where that lies near the starting structure, and from the starting structure too where the guess goes far. A few collinear magnetic orders are tried wherever a moment survives, and the relaxation keeps the starting symmetry unless such an order lowers it. All this is at 0 K, for perfectly ordered crystals, without zero-point energy, spin–orbit coupling, a Hubbard U or long-range dispersion forces. VASP gives the energies, forces and stresses, and our own optimiser moves the atoms and the cell, with the stress corrected for the finite cutoff."}, "notes": ["Eu's 4f electrons are in the valence. Functionals often place such levels poorly, and we haven't tested LAK on them."], "structure": {"cell": {"a": 4.468, "c": 10.178}, "sites": [["Eu", "2a", 0, 0, 0], ["Ir", "2a", 0, 0, 0.3455], ["Ge", "2a", 0, 0, 0.5815], ["Ge", "4b", 0, 0.5, 0.2416]], "relaxed_in": "LAK", "starting_structure": "a calculated one from the Materials Project", "before_relaxation": {"space_group": "I4mm", "cell": {"a": 4.472, "c": 10.135}, "sites": [["Eu", "2a", 0, 0, 0], ["Ir", "2a", 0, 0, 0.3474], ["Ge", "2a", 0, 0, 0.584], ["Ge", "4b", 0, 0.5, 0.2447]]}}, "values": {"volume_Å3_per_atom": 20.32, "density_g_per_cm3": 9.19, "formation_energy_eV_per_atom": -0.537, "band_gap_eV": 0.0, "magnetic_order": "antiferromagnetic", "net_spin_moment_μB_per_formula_unit": 0.0, "largest_atomic_spin_moment_μB": 6.77}, "notes_on_the_results": {"notes": ["Relaxed EuIrGe₃: space group I4mm, 5 atoms in the primitive cell, 20.32 Å³ per atom, 9.19 g/cm³", "Neighbours: Eu has 12 Ge (4 at 3.27, 4 at 3.32 and 4 at 3.45 Å) and 5 Ir (1 at 3.52 and 4 at 3.53 Å). Ir has 5 Ge (1 at 2.40 and 4 at 2.47 Å) and 5 Eu (1 at 3.52 and 4 at 3.53 Å). Ge1 has 1 Ir at 2.40 Å, 4 Ge at 2.77 Å and 4 Eu at 3.27 Å. Ge2 has 2 Ir at 2.47 Å (129° apart), 2 Ge at 2.77 Å and 4 Eu (2 at 3.32 and 2 at 3.45 Å) [4 more Ge at 3.16 Å].", "Formation energy: −0.537 eV per atom, from hcp Eu (space group P6_3/mmc, ferromagnetic in LAK; LAK puts this form 55 meV per atom lower than bcc Eu), fcc Ir (space group Fm-3m) and Ge (space group Fd-3m).", "Magnetism: antiferromagnetic, with no net moment. Spins are opposed in half of the Eu–Eu pairs at 4.47 Å and in half at 5.99 Å. The spins form alternating (101) layers, 4.1 Å apart. The moments within atomic spheres, whose radii are about 0.4 of each atom's shortest bond and so grow with it, are Eu ±6.77 μB.", "This is the lowest state found from four collinear starts. On the structure relaxed from parallel spins, rougher runs with fewer k-points give the states these energies in meV per Eu, by the share of Eu–Eu pairs that are opposed: this order (half at 4.46 Å and half at 5.99 Å), −12.0; all at 4.46 Å and half at 5.99 Å, −7.1; none at 4.46 Å and all at 5.99 Å, −6.0; parallel, 0. With each relaxed and with the full k-points, this state lies 10.6 meV per Eu below parallel spins.", "Band gap (LAK): none, so it is a metal. The density of states at the Fermi level, averaged over about 0.1 eV, is 0.45 per eV per atom."]}, "run_times": {"this_calculation": ["VASP, LAK single point, 6 runs (spin-polarised): from 3.6 min (5 atoms, 245 k-points, light settings) to 75 min (10 atoms, 128 k-points, light settings) on 4 vCPUs (AMD EPYC), summing to 2.1 h.", "VASP, LAK single point, 3 runs (10 atoms, spin-polarised): from 7.8 min (128 k-points, light settings) to 27 min (256 k-points) on 16 vCPUs, summing to 44 min.", "The learned potential PET-OMat, finite-difference Hessian to precondition DFT's relaxation, 3 runs: from 8 s (5 atoms) to 18 s (10 atoms) on 4 vCPUs (AMD EPYC), summing to 37 s.", "VASP, LAK relaxation, 2 runs (5 atoms, spin-polarised, 4 steps): 6.2 min (200 k-points) and 17 min (512 k-points) on 16 vCPUs (AMD EPYC).", "VASP, LAK relaxation (10 atoms, 256 k-points, spin-polarised, 5 steps): 47 min on 32 vCPUs (AMD EPYC).", "VASP, LAK single point with band energies (10 atoms, 256 k-points, bands at 164 k-points, spin-polarised): 25 min on 32 vCPUs (AMD EPYC).", "Together these used 65 vCPU-hours."]}}